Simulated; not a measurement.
{"capacitor": "A film of tetragonal (P4mm) PbTiO₃ (001), 17 cation planes thick, ending in TiO₂, at the polar bulk's lattice, between Pt(001) electrodes, with Zr in place of all the outermost cations at the top face", "model": "It's a periodic stack at 0 K, which starts as one domain with abrupt, coherent interfaces, though the search may move their outermost anions. One slab of the electrode joins the film's top to the next image's bottom, which shorts the capacitor. The cell's area is 15.0 Å², each plane has 1 of the film's cations, and the electrodes are strained onto it. All but three planes at each face of the film move sideways as one, so in its middle the octahedra can't tilt, nor the film polarise in its plane. Each electrode is centred on the fourfold axis of a simple perovskite's cell, and the stack is held to whatever symmetry it has.", "method": "Plane-wave PAW DFT in VASP 6.6.1 at 520 eV, with 6 irreducible k-points, Gaussian smearing of 0.15 eV and no spin. For each face the learned potential PET-MAD proposed structures, from the registries that keep a simple perovskite's fourfold axis, at one orientation of the electrode. The whole stack's atoms and its third cell vector were then relaxed in r²SCAN+rVV10, with PET-MAD proposing the steps. Every other method is a single point on that structure. A barrier is the distance from the Fermi level to the film's band edge, extrapolated to its outermost cations along the straight line of the electrostatic potential at its middle's atoms, whose slope is the field. In a polar (001) fluorite that line is fitted with a tail from each face, which falls to 31% a plane, so its field is the one that the middle would have without the faces' distortions. r²SCAN+rVV10's edges are those of a crystal that repeats the film's middle, on a Γ-centred mesh and without spin–orbit coupling. Each other method's edges are those, moved by its difference from r²SCAN+rVV10 in the bulk. r²SCAN+rVV10, PBEsol, LDA and RPBE, whose gaps are too small, are each self-consistent in the whole stack, as is TASK, whose gap is wider. The values with HSE06's edges keep r²SCAN+rVV10's potential and Fermi level in the stack. HSE06's shift of the bulk's edges is calculated with the PAW file Pb_d, and everything else with Pb_d_GW. The polarisation is the Berry phase of the crystal that repeats the middle, and the displacement field adds the electrons' response to the film's field, by PBEsol's optical permittivity. A layer's offset is null where it lacks a fifth or more of the bulk's anions. A contact is a pair within 1.2 times the sum of its covalent radii, and isn't a bond where anions lie between two metals.", "known_errors": "These ideal interfaces miss our marks against measured ones, which are rough, oxidised and full of defects. Our 52 barriers with HSE06's edges are a mean of 0.6 eV (28%) off, counting three that we couldn't calculate as wholly wrong, and their changes between electrodes 0.47 eV (94%), with 71% of signs right. In GaN the Fermi level always came out too near the valence band, by up to 1.2 eV. In our own tests, HSE06 in the whole stack differed from its edges alone by a mean of 0.15 eV, and by up to 0.7 (25%). An electrode twice as thick moved two stacks' barriers by up to 0.07 eV (3%), and Quantum ESPRESSO matched VASP's PBEsol barriers to a mean of 0.01 eV (under 1%). The barriers' changes on switching also miss our mark. Eight are a mean of 0.7 eV (130%) from measured ones, which is worse than guessing no change. SrRuO₃'s screening length on BaTiO₃ is 2.1 and 3.4 times two measured ones. An electrode twice as thick moved two stacks' changes by 0.05 eV (14 and 10%). The four built-in voltages that we checked against measurements were a mean of 1.3 V (about 190%) off, and two had the wrong sign. These energies have no measured values to be checked against. Faces of nearly the same energy can have very different barriers, and the search can miss a lower one. Between HfO₂, Hf₀.₅Zr₀.₅O₂ and ZrO₂ on one electrode, beyond the usual shift between those films, 30% of the barriers differed by over 0.25 eV (14% of their mean), and the worst by 2.5 eV, which can reverse the change on switching. So such a difference may come from the face that was found, and not from the film or electrode.", "numerical_checks": {"polarised_upwards": "The relaxation took 10 DFT points, and left a largest force of 0.029 eV/Å. A single point with spin ended with no moment over 0.05 µB. A finer k-mesh moves PBEsol's barriers by up to 0.041 eV (2.4% of its gap), and the voltage across the film from 0.693 to 0.643 V (by 7%).", "polarised_downwards": "The relaxation took 5 DFT points, and left a largest force of 0.023 eV/Å. A single point with spin ended with no moment over 0.05 µB. A finer k-mesh moves PBEsol's barriers by up to 0.011 eV (0.7% of its gap), and the voltage across the film from 0.041 to 0.055 V (by 35%)."}, "doubts": ["Some of these results are doubtful; see the notes after them."], "the_film's_bulk": {"lattice": "stress-free", "atoms_in_its_cell": 5, "that_cell's_r²SCAN+rVV10_edges_A": [3.879, 3.879, 4.179], "angles_deg": [90.0, 90.0, 90.0], "gaps_eV": {"r²SCAN+rVV10": 2.04, "PBEsol": 1.7, "LDA": 1.64, "RPBE": 1.78, "TASK": 2.55, "HSE06": 2.94}, "the_polar_phase's_r²SCAN+rVV10_polarisation_across_the_film_uC_per_cm2": 91.8, "its_PBEsol_optical_permittivity": 6.77}, "the_electrodes": {"crystal": "fcc Pt", "face": "Pt(001)", "r²SCAN+rVV10_bulk_a_b_c_A": [3.935, 3.935, 3.935], "principal_strains_to_fit_the_film_percent": [-1.4, -1.4], "atomic_planes": 5, "atoms_in_its_first_plane": {"Pt": 2}}, "on_switching": {"about": "Each electrode keeps one registry in both polarities, but its bonding can change. The effective screening length is ε₀ times the barrier's change over the displacement field's, and is negative where that bonding outweighs the imperfect screening.", "the_bottom_electrode": {"electron_barrier_with_the_polarisation_pointing_away_less_towards_it_eV": {"r²SCAN+rVV10": 0.53, "PBEsol": 0.5, "LDA": 0.5, "RPBE": 0.51, "TASK": 0.62, "the_methods_agree_in_sign": "yes", "PBEsol_on_a_finer_k-mesh": 0.51}, "r²SCAN+rVV10_effective_screening_length_A": 0.024}, "the_top_electrode": {"electron_barrier_with_the_polarisation_pointing_away_less_towards_it_eV": {"r²SCAN+rVV10": -1.31, "PBEsol": -1.15, "LDA": -1.13, "RPBE": -1.17, "TASK": -1.38, "the_methods_agree_in_sign": "yes", "PBEsol_on_a_finer_k-mesh": -1.1}, "r²SCAN+rVV10_effective_screening_length_A": -0.06}, "built-in_voltage_as_the_top's_electron_barrier_less_the_bottom's_interpolated_to_no_displacement_field_V": {"r²SCAN+rVV10": 0.34, "PBEsol": 0.35, "LDA": 0.34, "RPBE": 0.34, "TASK": 0.34, "the_methods_agree_in_sign": "yes"}, "mean_of_the_two_electron_barriers_upwards_less_downwards_eV": {"r²SCAN+rVV10": 0.92, "PBEsol": 0.83, "LDA": 0.81, "RPBE": 0.84, "TASK": 1.0, "the_methods_agree_in_sign": "yes"}, "energy_polarised_upwards_less_downwards_J_per_m2": {"r²SCAN+rVV10": -1.13, "PBEsol": -1.01, "LDA": -0.82, "RPBE": -1.51, "the_methods_agree_in_sign": "yes", "PBEsol_on_a_finer_k-mesh": -1.0}, "r²SCAN+rVV10_voltage_on_the_top_electrode_that_would_make_both_equally_stable_to_first_order_V": 0.58}, "what_the_change_does": {"about": "These are against the same capacitor with no change. The changed face was searched afresh, so they include any change in its reconstruction or registry, which can outweigh a small change's own effect.", "without_the_change": "It stays polar, with 93% of the bulk's polarisation across its middle.", "polarised_upwards": {"outcome": "It stays polar, with 109% of the bulk's polarisation across its middle.", "shift_of_the_top's_electron_barrier_eV": {"r²SCAN+rVV10": 1.49, "PBEsol": 1.39, "LDA": 1.36, "RPBE": 1.39, "TASK": 1.59, "the_methods_agree_in_sign": "yes"}}, "polarised_downwards": {"outcome": "It stays polar, with 101% of the bulk's polarisation across its middle.", "shift_of_the_top's_electron_barrier_eV": {"r²SCAN+rVV10": -0.31, "PBEsol": -0.25, "LDA": -0.25, "RPBE": -0.26, "TASK": -0.36, "the_methods_agree_in_sign": "yes"}}}, "polarised_upwards": {"outcome": "It stays polar, with 109% of the bulk's polarisation across its middle.", "between_the_outermost_cation_planes_A": 34.23, "barriers_at_the_bottom_and_top_eV": {"HSE06's edges on r²SCAN+rVV10's line-up": {"for_electrons": [1.6, 2.34], "for_holes": [1.37, 0.62]}, "r²SCAN+rVV10": {"for_electrons": [1.08, 1.82], "for_holes": [0.99, 0.25]}, "PBEsol": {"for_electrons": [0.85, 1.55], "for_holes": [0.87, 0.18]}, "LDA": {"for_electrons": [0.8, 1.47], "for_holes": [0.87, 0.19]}, "RPBE": {"for_electrons": [0.9, 1.59], "for_holes": [0.91, 0.22]}, "TASK": {"for_electrons": [1.33, 2.06], "for_holes": [1.25, 0.51]}, "PBEsol_on_a_finer_k-mesh": {"for_electrons": [0.86, 1.5], "for_holes": [0.86, 0.22]}}, "upward_field_in_the_film_MV_per_cm": {"r²SCAN+rVV10": 2.2, "PBEsol": 2.0, "LDA": 2.0, "RPBE": 2.0, "TASK": 2.2}, "r²SCAN+rVV10_in_the_middle": {"upward_polarisation_of_its_structure_at_no_field_uC_per_cm2": 100.3, "upward_displacement_field_uC_per_cm2": 101.6, "strain_across_the_film_percent": 1.4}, "r²SCAN+rVV10_cation_planes_from_the_bottom": {"height_A": [0.0, 2.28, 4.22, 6.52, 8.46, 10.75, 12.7, 14.99, 16.93, 19.23, 21.17, 23.47, 25.41, 27.71, 29.66, 31.96, 34.23], "cations'_offset_above_their_layer's_anions_A": [0.33, 0.53, 0.38, 0.54, 0.38, 0.54, 0.38, 0.54, 0.38, 0.54, 0.38, 0.54, 0.38, 0.55, 0.38, 0.55, 0.69], "that_offset_in_the_bulk_A": [0.34, 0.47, 0.34, 0.47, 0.34, 0.47, 0.34, 0.47, 0.34, 0.47, 0.34, 0.47, 0.34, 0.47, 0.34, 0.47, 0.34], "states_at_the_Fermi_level_per_eV_and_cation": [0.036, 0.0029, 0.0006, 5.4e-05, 1.5e-05, 3.4e-06, 7.5e-07, 3.2e-07, 1.5e-07, 6.5e-07, 2.8e-06, 1.1e-05, 7.1e-05, 0.00035, 0.0036, 0.01, 0.056], "cations'_mean_Bader_charge_e": [2.23, 1.43, 2.28, 1.42, 2.28, 1.42, 2.28, 1.42, 2.28, 1.42, 2.28, 1.42, 2.28, 1.42, 2.27, 1.45, 2.5]}, "r²SCAN+rVV10_interfaces": {"bottom": {"outermost_cations_to_the_electrode's_first_plane_A": 2.39, "that_plane's_buckling_A": 0.0, "outermost_non-metals'_heights_beyond_those_cations_A": {"O": [0.33, 0.33]}, "contacts_from_the_film_to_the_electrode": [{"pair": "O–Pt", "per_nm2": 13.3, "shortest_and_mean_A": [2.05, 2.05]}, {"pair": "Ti–Pt", "per_nm2": 26.6, "shortest_and_mean_A": [3.07, 3.07]}], "Bader_charge_of_the_electrode's_nearer_half_e_per_nm2": 1.85, "outermost_non-metals'_mean_Bader_charges_e": {"O": -1.08}, "search": "Of 4 structures relaxed on PET-MAD, no other was distinct and low enough to try in DFT."}, "top": {"outermost_cations_to_the_electrode's_first_plane_A": 2.38, "that_plane's_buckling_A": 0.0, "outermost_non-metals'_heights_beyond_those_cations_A": {"O": [-0.69, -0.69]}, "contacts_from_the_film_to_the_electrode": [{"pair": "Zr–Pt", "per_nm2": 26.6, "shortest_and_mean_A": [3.07, 3.07]}], "Bader_charge_of_the_electrode's_nearer_half_e_per_nm2": -3.81, "outermost_non-metals'_mean_Bader_charges_e": {"O": -1.29}, "search": "Of 4 structures relaxed on PET-MAD, no other was distinct and low enough to try in DFT."}}, "r²SCAN+rVV10_structure": {"formula": "Ti8O26Pb8Zr1Pt10", "cell_A": [[3.879, 0.0, 0.0], [0.0, 3.879, 0.0], [0.0, 0.0, 47.064]], "atoms_x_y_z_A": "Pt 1.94 1.94 -4.43; Pt 0.00 0.00 -4.43; Pt 1.94 0.00 -2.39; Pt 0.00 1.94 -2.39; O 1.94 0.00 -0.33; O 0.00 1.94 -0.33; Ti 1.94 1.94 0.00; O 1.94 1.94 1.75; Pb 0.00 0.00 2.28; O 1.94 0.00 3.84; O 0.00 1.94 3.84; Ti 1.94 1.94 4.22; O 1.94 1.94 5.98; Pb 0.00 0.00 6.52; O 1.94 0.00 8.08; O 0.00 1.94 8.08; Ti 1.94 1.94 8.46; O 1.94 1.94 10.21; Pb 0.00 0.00 10.75; O 1.94 0.00 12.32; O 0.00 1.94 12.32; Ti 1.94 1.94 12.70; O 1.94 1.94 14.45; Pb 0.00 0.00 14.99; O 1.94 0.00 16.56; O 0.00 1.94 16.56; Ti 1.94 1.94 16.93; O 1.94 1.94 18.69; Pb 0.00 0.00 19.23; O 1.94 0.00 20.79; O 0.00 1.94 20.79; Ti 1.94 1.94 21.17; O 1.94 1.94 22.92; Pb 0.00 0.00 23.47; O 1.94 0.00 25.03; O 0.00 1.94 25.03; Ti 1.94 1.94 25.41; O 1.94 1.94 27.16; Pb 0.00 0.00 27.71; O 1.94 0.00 29.28; O 0.00 1.94 29.28; Ti 1.94 1.94 29.66; O 1.94 1.94 31.40; Pb 0.00 0.00 31.96; O 1.94 0.00 33.54; O 0.00 1.94 33.54; Zr 1.94 1.94 34.23; Pt 1.94 0.00 36.61; Pt 0.00 1.94 36.61; Pt 0.00 0.00 38.61; Pt 1.94 1.94 38.63; Pt 1.94 0.00 40.63; Pt 0.00 1.94 40.63"}}, "polarised_downwards": {"outcome": "It stays polar, with 101% of the bulk's polarisation across its middle.", "between_the_outermost_cation_planes_A": 33.66, "barriers_at_the_bottom_and_top_eV": {"HSE06's edges on r²SCAN+rVV10's line-up": {"for_electrons": [1.07, 1.03], "for_holes": [1.88, 1.91]}, "r²SCAN+rVV10": {"for_electrons": [0.54, 0.51], "for_holes": [1.5, 1.54]}, "PBEsol": {"for_electrons": [0.35, 0.39], "for_holes": [1.35, 1.31]}, "LDA": {"for_electrons": [0.3, 0.35], "for_holes": [1.34, 1.29]}, "RPBE": {"for_electrons": [0.39, 0.42], "for_holes": [1.39, 1.36]}, "TASK": {"for_electrons": [0.71, 0.69], "for_holes": [1.85, 1.87]}, "PBEsol_on_a_finer_k-mesh": {"for_electrons": [0.35, 0.4], "for_holes": [1.35, 1.3]}}, "upward_field_in_the_film_MV_per_cm": {"r²SCAN+rVV10": -0.1, "PBEsol": 0.1, "LDA": 0.1, "RPBE": 0.1, "TASK": -0.1}, "r²SCAN+rVV10_in_the_middle": {"upward_polarisation_of_its_structure_at_no_field_uC_per_cm2": -92.9, "upward_displacement_field_uC_per_cm2": -92.9, "strain_across_the_film_percent": 0.2}, "r²SCAN+rVV10_cation_planes_from_the_bottom": {"height_A": [0.0, 1.97, 4.18, 6.12, 8.36, 10.3, 12.55, 14.49, 16.74, 18.68, 20.93, 22.87, 25.12, 27.05, 29.31, 31.2, 33.66], "cations'_offset_above_their_layer's_anions_A": [-0.43, -0.44, -0.35, -0.48, -0.35, -0.48, -0.35, -0.48, -0.35, -0.48, -0.35, -0.48, -0.34, -0.49, -0.33, -0.49, -0.58], "that_offset_in_the_bulk_A": [-0.34, -0.47, -0.34, -0.47, -0.34, -0.47, -0.34, -0.47, -0.34, -0.47, -0.34, -0.47, -0.34, -0.47, -0.34, -0.47, -0.34], "states_at_the_Fermi_level_per_eV_and_cation": [0.29, 0.042, 0.022, 0.0007, 0.00072, 1.2e-05, 3.5e-05, 6.4e-07, 1.9e-06, 1.2e-07, 1.4e-06, 2.4e-06, 2.1e-05, 7.9e-05, 0.0015, 0.0041, 0.025], "cations'_mean_Bader_charge_e": [2.12, 1.43, 2.28, 1.43, 2.29, 1.43, 2.29, 1.43, 2.29, 1.43, 2.29, 1.43, 2.29, 1.43, 2.29, 1.36, 2.56]}, "r²SCAN+rVV10_interfaces": {"bottom": {"outermost_cations_to_the_electrode's_first_plane_A": 2.06, "that_plane's_buckling_A": 0.0, "outermost_non-metals'_heights_beyond_those_cations_A": {"O": [-0.43, -0.43]}, "contacts_from_the_film_to_the_electrode": [{"pair": "Ti–Pt", "per_nm2": 26.6, "shortest_and_mean_A": [2.83, 2.83]}], "Bader_charge_of_the_electrode's_nearer_half_e_per_nm2": -2.17, "outermost_non-metals'_mean_Bader_charges_e": {"O": -1.19}, "search": "Of 4 structures relaxed on PET-MAD, no other was distinct and low enough to try in DFT."}, "top": {"outermost_cations_to_the_electrode's_first_plane_A": 2.66, "that_plane's_buckling_A": 0.0, "outermost_non-metals'_heights_beyond_those_cations_A": {"O": [0.58, 0.58]}, "contacts_from_the_film_to_the_electrode": [{"pair": "O–Pt", "per_nm2": 13.3, "shortest_and_mean_A": [2.08, 2.08]}, {"pair": "Zr–Pt", "per_nm2": 26.6, "shortest_and_mean_A": [3.29, 3.29]}], "Bader_charge_of_the_electrode's_nearer_half_e_per_nm2": 2.09, "outermost_non-metals'_mean_Bader_charges_e": {"O": -1.18}, "search": "Of 4 structures relaxed on PET-MAD, no other was distinct and low enough to try in DFT."}}, "r²SCAN+rVV10_structure": {"formula": "Zr1O26Pb8Ti8Pt10", "cell_A": [[3.879, 0.0, 0.0], [0.0, 3.879, 0.0], [0.0, 0.0, 46.477]], "atoms_x_y_z_A": "Pt 1.94 0.00 -6.11; Pt 0.00 1.94 -6.11; Pt 0.00 0.00 -4.11; Pt 1.94 1.94 -4.09; Pt 1.94 0.00 -2.06; Pt 0.00 1.94 -2.06; Ti 1.94 1.94 0.00; O 1.94 0.00 0.43; O 0.00 1.94 0.43; Pb 0.00 0.00 1.97; O 1.94 1.94 2.41; Ti 1.94 1.94 4.18; O 1.94 0.00 4.53; O 0.00 1.94 4.53; Pb 0.00 0.00 6.12; O 1.94 1.94 6.60; Ti 1.94 1.94 8.36; O 1.94 0.00 8.71; O 0.00 1.94 8.71; Pb 0.00 0.00 10.30; O 1.94 1.94 10.78; Ti 1.94 1.94 12.55; O 1.94 0.00 12.90; O 0.00 1.94 12.90; Pb 0.00 0.00 14.49; O 1.94 1.94 14.97; Ti 1.94 1.94 16.74; O 1.94 0.00 17.08; O 0.00 1.94 17.08; Pb 0.00 0.00 18.68; O 1.94 1.94 19.16; Ti 1.94 1.94 20.93; O 1.94 0.00 21.27; O 0.00 1.94 21.27; Pb 0.00 0.00 22.87; O 1.94 1.94 23.35; Ti 1.94 1.94 25.12; O 1.94 0.00 25.46; O 0.00 1.94 25.46; Pb 0.00 0.00 27.05; O 1.94 1.94 27.54; Ti 1.94 1.94 29.31; O 1.94 0.00 29.64; O 0.00 1.94 29.64; Pb 0.00 0.00 31.20; O 1.94 1.94 31.68; Zr 1.94 1.94 33.66; O 1.94 0.00 34.23; O 0.00 1.94 34.23; Pt 1.94 0.00 36.32; Pt 0.00 1.94 36.32; Pt 1.94 1.94 38.36; Pt 0.00 0.00 38.36"}}, "notes_on_the_results": {"doubts": ["With the film polarised upwards, in r²SCAN+rVV10 a band edge at a face is within 0.3 eV of the Fermi level or past it, so carriers may spill into the film and screen it more than they would with the true gap.", "In the capacitor that it's compared with, in PBEsol, LDA and RPBE a band edge at a face is within 0.3 eV of the Fermi level or past it, which may pin those methods there."]}, "run_times": ["r²SCAN+rVV10 relaxation of the film's bulk crystal in VASP (5 atoms): 538 s on 32 vCPUs (AMD EPYC).", "r²SCAN+rVV10, PBEsol, LDA, RPBE, TASK band edges of the film's bulk crystal in VASP (5 atoms): 48 s on 32 vCPUs (AMD EPYC).", "r²SCAN+rVV10, HSE06 band edges of the film's bulk crystal in VASP (5 atoms): 689 s on 32 vCPUs (AMD EPYC).", "r²SCAN+rVV10 Berry phases and PBEsol optical permittivity of the film's bulk crystal in VASP (5 atoms): 880 s on 32 vCPUs (AMD EPYC).", "r²SCAN+rVV10 relaxation of an electrode's bulk crystal in VASP (4 atoms): 309 s on 16 vCPUs (AMD EPYC).", "search for an interface's structure with the learned potential PET-MAD, 4 runs (28 atoms): 25 to 39 s each on 8 vCPUs (AMD EPYC, Intel Xeon).", "first relaxation of a capacitor with the learned potential PET-MAD, 3 runs (53 atoms): 16 to 21 s each on 8 vCPUs (AMD EPYC, Intel Xeon).", "r²SCAN+rVV10 relaxation of a capacitor in VASP, with steps from PET-MAD, 3 runs (53 atoms): 1,219 to 1,873 s each on 32 vCPUs (AMD EPYC).", "r²SCAN+rVV10 single point of a capacitor in VASP, with Bader charges by critic2, 3 runs (53 atoms): 339 to 488 s each on 32 vCPUs (AMD EPYC, Intel Xeon).", "PBEsol, LDA, RPBE single points of a capacitor in VASP, 3 runs (53 atoms): 333 to 417 s each on 32 vCPUs (AMD EPYC, Intel Xeon).", "PBEsol single point of a capacitor in VASP, 3 runs (53 atoms): 352 to 583 s each on 32 vCPUs (AMD EPYC).", "r²SCAN+rVV10 single point of a capacitor with spin in VASP, 3 runs (53 atoms): 1,055 to 1,348 s each on 32 vCPUs (AMD EPYC, Intel Xeon).", "TASK single point of a capacitor in VASP, 3 runs (53 atoms): 335 to 406 s each on 32 vCPUs (AMD EPYC, Intel Xeon).", "r²SCAN+rVV10 band edges and Berry phase of a crystal that repeats the film's middle in VASP, 3 runs (5 atoms): 107 to 156 s each on 32 vCPUs (AMD EPYC)."]}